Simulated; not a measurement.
{"formula": "AgVP2Se6", "space_group": "P1", "property": "barrier to an ion's migration", "of": {"ion": "Ag", "charge": 1, "mechanism": "interstitial", "path": "the easiest"}, "method": {"name": "r²SCAN+rVV10 in a supercell, on paths from nudged elastic bands in the learned potential PET-OMat", "program": "The DFT code, with UPET 0.3.1 and ASE 3.30 for the paths", "known_error": "For insulators' own interstitials we have compared only four barriers with measurements, and plain r²SCAN was 0.2 to 0.4 eV too low for F in three fluorites, and 0.06 for Ag in AgBr; none of those tests was on a magnet."}, "notes": ["The barrier is the least energy, above the lowest form of one isolated interstitial, at which the hops that were found join into an endless path. The energy to make the interstitial, its binding to other defects, and zero-point motion are left out.", "The supercell has 80 atoms and repeats every 8.8 Å, with the crystal's lattice held. The interstitial is made by adding Ag⁺, against a uniform background charge, so no polaron goes with it.", "The potential's own figures and the hops' lengths come from structures that the learned potential PET-OMat relaxed and DFT didn't. The potential was trained on PBE, and has no notion of charge.", "The search follows a limited number of forms and hops, and can miss a lower path.", "Fixed settings of the search for hops, unless a run says otherwise: BFGS relaxes the defect's forms to 0.015 eV/Å or for 150 steps, whichever comes first. Each hop is first relaxed halfway along, in up to 5 of the roomiest ways past the atoms in between. Only hops that may bear on a barrier, and a few more, get a band, by one of those ways. Another way gets one only if its middle lies below that band's top, so a lower way can be missed. A band starts with 5 to 9 images between its ends, and has springs of 1 eV/Å² and the improved tangent. FIRE moves it to 0.3 eV/Å or for 25 steps, and then, with its top image climbing and looser limits for the others, to 0.04 eV/Å or for 80 steps. A band that passes a resting place is split there. A top image that hasn't settled is then moved on its own, by BFGS. A hop is given up if its ends relax to other places, if over 0.12 eV/Å is left on its top image, or if an atom jumps over 2.2 Å between images. In a larger cell BFGS relaxes each form and saddle to 0.01 eV/Å or for 110 steps, with a saddle kept from moving along its unstable mode, or along its band if none is found. It counts as lost there if its fastest atom's distance to one of its 4 nearest neighbours changes by over 0.3 Å. Any band still running 120 minutes into the search is stopped, and so is any relaxation at 180 minutes.", "Fixed settings of the denser bands in PET-OMat: up to 12 hops that still have no saddle, and may decide the easiest path or the barrier that was asked for, get such bands from two starts, and keep the lower. Those have 7 to 35 images between their ends, whatever number the run has set, and springs of 5 eV/Å². FIRE moves them whole for up to 250 steps, and only then do their top images climb, by BFGS. They are given up 220 minutes into the search, and in this potential the search's other two limits on time are 180 minutes longer than usual.", "Fixed settings of DFT's correction of a hop: it takes up to 10 quasi-Newton steps, which start from the potential's force constants and move no atom over 0.2 Å. They end once the next is predicted to change the energy by under 0.02 eV, or 0.06 after the last that is allowed, and that change is added. A saddle whose first forces reach 0.15 eV/Å (rms) is also tested by a step off it, if any step is left.", "The remaining notes are on the crystal's structure and ground state.", "Without a U, the gap in r²SCAN+rVV10 of a compound with moments on an open d shell can be several times too narrow.", "r²SCAN+rVV10 can choose the wrong magnetic order, or give one to a crystal that really has none."], "caution": "Some of these results are doubtful; see the notes after them.", "structure": {"cell": {"a": 6.313, "b": 6.318, "c": 7.022, "alpha": 81.91, "beta": 73.29, "gamma": 60.95}, "sites": [["Ag", "1a", 0, 0, 0], ["V", "1a", 0.6994, 0.7005, 0.9998], ["P", "1a", 0.3044, 0.3454, 0.1645], ["P", "1a", 0.3992, 0.3553, 0.8364], ["Se", "1a", 0.08, 0.3854, 0.7493], ["Se", "1a", 0.3068, 0.9992, 0.2553], ["Se", "1a", 0.4654, 0.6709, 0.7554], ["Se", "1a", 0.5928, 0.3883, 0.2455], ["Se", "1a", 0.7404, 0.0046, 0.7371], ["Se", "1a", 0.9214, 0.657, 0.2596]], "relaxed_in": "r²SCAN+rVV10", "starting_structure": "a measured one from the Crystallography Open Database"}, "values": {"barrier_eV": 0.45, "path_crosses_the_crystal": "along c", "hops_calculated_in_DFT": [{"between": "form B and form H", "length_Å": 2.04, "saddle_above_the_lowest_form_eV": 0.4}, {"between": "form B and form F", "length_Å": 2.32, "saddle_above_the_lowest_form_eV": 0.44}, {"between": "form C and form H", "length_Å": 2.18, "saddle_above_the_lowest_form_eV": 0.45}, {"between": "form E and form G", "atoms_move_by_Å": [4.38, 1.54], "saddle_above_the_lowest_form_eV": 0.46}, {"between": "form E and form E", "atoms_move_in_step": false, "atoms_move_by_Å": [4.17, 1.54, 1.47], "saddle_above_the_lowest_form_eV": 0.47}, {"between": "form E and form F", "atoms_move_in_step": false, "atoms_move_by_Å": [4.61, 1.47], "saddle_above_the_lowest_form_eV": 0.47}, {"between": "form A and form D", "length_Å": 2.58, "direction": "along [101]", "saddle_above_the_lowest_form_eV": 0.47}, {"between": "form B and form C", "length_Å": 2.58, "direction": "along [101]", "saddle_above_the_lowest_form_eV": 0.47}, {"between": "form D and form F", "length_Å": 2.27, "saddle_above_the_lowest_form_eV": 0.49}, {"between": "form C and form G", "length_Å": 2.26, "saddle_above_the_lowest_form_eV": 0.49}, {"between": "form B and form G", "length_Å": 5.62, "saddle_above_the_lowest_form_eV": 0.59}, {"between": "form C and form G", "length_Å": 5.55, "saddle_above_the_lowest_form_eV": 0.59}, {"between": "form D and form F", "length_Å": 5.56, "saddle_above_the_lowest_form_eV": 0.59}, {"between": "form E and form H", "atoms_move_by_Å": [4.9, 1.54], "saddle_above_the_lowest_form_eV": 0.59}], "energy_above_the_lowest_form_eV": {"form A": 0.0, "form B": 0.0, "form C": 0.04, "form D": 0.04, "form E": 0.1, "form H": 0.32, "form G": 0.32}, "neighbours_of_the_moving_ion": {"at_the_limiting_saddle": "3 Se at 2.52 to 2.65 Å, 3 more Se at 3.21 to 3.37 Å and 2 P at 3.52 to 3.90 Å", "nearest_other_atom_there": "Ag at 3.37 Å", "nearest_Se_there_had_they_not_moved": "2.24 to 2.53 Å"}, "by_the_learned_potential_alone": {"barrier_without_size_correction_eV": 0.4, "energies_along_the_limiting_hop_without_size_correction_eV": [0.01, 0.07, 0.2, 0.34, 0.4, 0.35, 0.32], "limiting_hop_bows_by_Å": 0.1}}, "ground_state": {"method": "r²SCAN+rVV10", "program": "dft", "energy_above_hull_meV_per_atom": 0, "magnetic_order": "ferromagnetic", "kind_of_order_is_decided_in_this_method": false}, "notes_on_the_results": {"notes": ["As the potential relaxes it in this supercell, without DFT, the interstitial can rest in several forms. Form A is at (0.14, 0.01, 0.62), with 4 Se at 2.61 to 2.64 Å, 4 P at 3.79 to 4.03 Å and 1 Ag at 2.88 Å. Form B, which is as low, is at (0.14, 0.01, 0.62), with 4 Se at 2.61 to 2.64 Å, 4 P at 3.80 to 4.03 Å and 1 Ag at 2.89 Å. Form C, which is 0.01 eV higher, is at (0.90, 0.02, 0.38), with 4 Se at 2.60 to 2.64 Å, 4 P at 3.82 to 4.00 Å and 1 Ag at 2.88 Å. Form D, which is 0.01 eV higher, is at (0.90, 0.02, 0.38), with 4 Se at 2.60 to 2.65 Å, 4 P at 3.83 to 4.00 Å and 1 Ag at 2.88 Å. Form E, which is 0.14 eV higher, is a pair of Ag atoms 3.00 Å apart, in place of one on a site of Ag. Form F, which is 0.29 eV higher, is at (0.53, 0.00, 0.50), with 6 Se at 2.62 to 3.02 Å and 2 P at 3.19 to 3.23 Å. Form G, which is 0.29 eV higher, is at (0.53, 0.00, 0.50), with 6 Se at 2.62 to 3.02 Å and 2 P at 3.19 to 3.24 Å. Form H, which is 0.32 eV higher, is at (0.18, 0.71, 0.50), with 6 Se at 2.67 to 2.90 Å and 2 P at 3.21 to 3.31 Å.", "The path also needs 2 other kinds of hop, with lower saddles, which this calculation left to the potential.", "The barrier isn't corrected for the strain between the defect and its periodic copies, which is often worth 0.1 eV. The potential's correction, from a cell of 320 atoms (19.3 Å), wasn't applied, since not every form and saddle could be followed into that cell.", "The supercell's net moment is 16.0 μB with the interstitial at rest, and 16.0 at the saddle. Each was started from one pattern of spins, and other states of the spins or orbitals, which weren't searched, could shift the barrier.", "On the potential's interstitial and saddle, r²SCAN+rVV10 found forces of 0.09 eV/Å (rms). Relaxing them in r²SCAN+rVV10 moved atoms by up to 0.17 Å. That took 2 steps for the interstitial and 1 step for the saddle.", "Of 34 candidate hops, the potential has a finished band for 20. The search dropped 12 of the 34 beforehand, for lying over about 5 eV halfway or for sliding to another resting place. With no correction for the cell's size, it has the limiting hop's top at 0.40 eV. The lowest hops that this calculation left to the potential are one from form B to form E, in which 2 atoms move together, by 1.54 and 1.10 Å, with its top at 0.14 eV; one from form C to form E, in which 2 atoms move together, by 1.47 and 1.03 Å, at 0.14 eV; one from form A to form D, in which 2 atoms move together, by 2.58 and 2.56 Å, at 0.15 eV. Those with no finished band include one from form B to form H, of 4.50 Å, whose roughly relaxed middle lies at 0.75 eV.", "By the potential alone, on structures that it relaxed and with its size corrections, joining hops into one network in the ac plane takes 0.02 eV more than its own easiest path.", "Joining hops into one network in all three directions takes 0.59 eV, by a calculation that rests partly on structures which only the potential relaxed.", "To the potential this lattice is squeezed, with a mean pressure of 1.5 GPa, which can shift its own values. PET-OMat takes no spins as input, and learned mostly from parallel ones.", "In the supercell the potential has 0.40 eV for the saddle that limits its own easiest path, and on the same structures, with no atom moved, a second potential, MACE-MPA-0, has 0.43 eV.", "The remaining notes are on the crystal's structure and ground state.", "The crystal's relaxation began in space group C2 with 10 atoms in the primitive cell, and didn't keep that symmetry.", "The magnetic order is undecided, since an order that lay near or below parallel spins in rougher runs has no final run on this structure."]}, "run_times": {"this_property": ["The learned potential PET-OMat, relaxations and nudged elastic bands for an interstitial's hops, then single points of the smaller cell in MACE-MPA-0 (81 atoms, at least 20 paths, minima and saddles relaxed again with 321 atoms): 31 min on 16 vCPUs (Intel Xeon).", "The learned potential PET-OMat, finite-difference Hessian to precondition DFT's steps, 21 runs (81 atoms): 37 to 64 s each on 4 vCPUs, summing to 16 min.", "r²SCAN+rVV10 single point, 60 runs (81 atoms, 4 k-points, spin-polarised, charged cell): 53 s to 2.0 min each on 16 vCPUs (AMD EPYC), summing to 77 min.", "Together these used 30 vCPU-hours."]}}